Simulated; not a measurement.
{"formula": "C10H14Cl2N8O3", "space_group": "P-1", "property": "relaxed structure and formation energy", "method": {"name": "r²SCAN+rVV10", "program": "dft", "known_error": "On molecular and organic crystals with hydrogen in our tests, none with a Hubbard U, it put 14 formation energies 0.1 eV per atom below their measured enthalpies, and made volumes 5% too small, on average. Its competing phases and elements may have used any of our builds. Put on one zero, their energies agreed within 0.13 meV per atom in nine of ten, but about one magnetic run in fifty ended in another state."}, "notes": ["The hull is built from a list of measured and predicted phases of these elements, in the same method. Most of those were relaxed by a learned potential and then loosely by DFT, which in a few left the potential's cell as it was.", "The formation energy leaves out zero-point energy, which matters with so much hydrogen, and in our tests those of compounds rich in N–H bonds lay 0.06 to 0.19 eV per atom below their measured enthalpies.", "The cohesive energy is relative to free atoms, and not to free molecules.", "An organic compound can lie far above the hull and still keep, since its bonds change only over high barriers.", "The groups are judged by their atoms' distances, and leave out bonds to metals.", "A label such as C1 counts that element's sites, in the structure's order.", "The formation energy is relative to graphite, H₂ molecules, O₂ molecules, N₂ molecules and Cl₂ molecules.", "Our list of phases has no other structure of this formula, so none was compared.", "In a crystal of molecules, the gap in r²SCAN+rVV10 was typically 35 to 45% narrower than by G₀W₀ in our tests."], "structure": {"cell": {"a": 8.275, "b": 9.205, "c": 10.725, "alpha": 72.08, "beta": 77.09, "gamma": 75.26}, "sites": [["C", "2i", 0.0137, 0.2047, 0.4522], ["C", "2i", 0.1317, 0.7963, 0.9591], ["C", "2i", 0.1335, 0.4382, 0.3593], ["C", "2i", 0.1664, 0.9346, 0.8794], ["C", "2i", 0.1766, 0.2784, 0.5811], ["C", "2i", 0.2338, 0.8201, 0.1413], ["C", "2i", 0.2408, 0.0246, 0.9307], ["C", "2i", 0.4278, 0.2796, 0.1099], ["C", "2i", 0.4326, 0.0834, 0.3014], ["C", "2i", 0.4793, 0.6992, 0.717], ["H", "2i", 0.0379, 0.7523, 0.6401], ["H", "2i", 0.0882, 0.8095, 0.4633], ["H", "2i", 0.0997, 0.0922, 0.4548], ["H", "2i", 0.077, 0.268, 0.6673], ["H", "2i", 0.1331, 0.6328, 0.1465], ["H", "2i", 0.1396, 0.9775, 0.7791], ["H", "2i", 0.2057, 0.5116, 0.3792], ["H", "2i", 0.2404, 0.3695, 0.5782], ["H", "2i", 0.2685, 0.1684, 0.5918], ["H", "2i", 0.3196, 0.0228, 0.1031], ["H", "2i", 0.3527, 0.2752, 0.9431], ["H", "2i", 0.3626, 0.8773, 0.3319], ["H", "2i", 0.4312, 0.4422, 0.933], ["H", "2i", 0.4368, 0.9017, 0.4663], ["O", "2i", 0.0838, 0.4714, 0.251], ["O", "2i", 0.2587, 0.7698, 0.2572], ["O", "2i", 0.2764, 0.1525, 0.8688], ["N", "2i", 0.1054, 0.3155, 0.4605], ["N", "2i", 0.164, 0.7392, 0.0855], ["N", "2i", 0.2712, 0.9581, 0.0607], ["N", "2i", 0.3939, 0.1388, 0.1785], ["N", "2i", 0.4038, 0.9443, 0.3735], ["N", "2i", 0.3992, 0.3377, 0.9861], ["N", "2i", 0.5004, 0.8372, 0.6406], ["N", "2i", 0.4922, 0.3678, 0.1612], ["Cl", "2i", 0.0425, 0.6829, 0.9057], ["Cl", "2i", 0.4048, 0.5882, 0.6444]], "relaxed_in": "r²SCAN+rVV10", "before_relaxation": {"source": "a measured one from the Crystallography Open Database", "space_group": "P-1", "cell": {"a": 8.457, "b": 9.349, "c": 10.827, "alpha": 72.14, "beta": 77.88, "gamma": 77.44}, "sites": [["C", "2i", 0.0232, 0.209, 0.4521], ["C", "2i", 0.1313, 0.7963, 0.9614], ["C", "2i", 0.1418, 0.4393, 0.3601], ["C", "2i", 0.1659, 0.9313, 0.8832], ["C", "2i", 0.1854, 0.2861, 0.5795], ["C", "2i", 0.2306, 0.821, 0.143], ["C", "2i", 0.2394, 0.0228, 0.9339], ["C", "2i", 0.4341, 0.2766, 0.1098], ["C", "2i", 0.435, 0.085, 0.2999], ["C", "2i", 0.4748, 0.7019, 0.7187], ["H", "2i", 0.0185, 0.7557, 0.6319], ["H", "2i", 0.069, 0.8013, 0.4755], ["H", "2i", 0.0945, 0.1101, 0.4583], ["H", "2i", 0.0973, 0.2776, 0.6551], ["H", "2i", 0.139, 0.65, 0.136], ["H", "2i", 0.1424, 0.9661, 0.7958], ["H", "2i", 0.2044, 0.5067, 0.3703], ["H", "2i", 0.243, 0.3688, 0.5737], ["H", "2i", 0.2627, 0.19, 0.5903], ["H", "2i", 0.312, 0.009, 0.097], ["H", "2i", 0.365, 0.281, 0.952], ["H", "2i", 0.366, 0.891, 0.338], ["H", "2i", 0.43, 0.42, 0.94], ["H", "2i", 0.431, 0.914, 0.4517], ["O", "2i", 0.0903, 0.471, 0.2537], ["O", "2i", 0.2557, 0.7738, 0.2571], ["O", "2i", 0.2749, 0.1476, 0.8731], ["N", "2i", 0.1159, 0.3185, 0.4602], ["N", "2i", 0.1619, 0.7407, 0.0876], ["N", "2i", 0.2679, 0.9575, 0.0629], ["N", "2i", 0.3993, 0.1372, 0.1772], ["N", "2i", 0.4042, 0.9484, 0.3721], ["N", "2i", 0.406, 0.3327, 0.9876], ["N", "2i", 0.4981, 0.8369, 0.6418], ["N", "2i", 0.4988, 0.3646, 0.1601], ["Cl", "2i", 0.0435, 0.682, 0.9086], ["Cl", "2i", 0.3981, 0.5924, 0.648]]}}, "values": {"formation_energy_eV_per_atom": -0.33, "energy_above_hull_meV_per_atom": 181, "cohesive_energy_eV_per_atom": 4.64, "band_gap_eV": 3.73, "gap_is_direct": false, "least_direct_gap_eV": 3.76, "density_g_per_cm3": 1.63, "volume_Å3_per_atom": 10.03, "magnetic_order": "none", "covalent_groups_of_non_metals_per_formula_unit": {"C3H7NO": 1, "C4H3ClN2O2": 1, "C3H4ClN5": 1}, "dimensions_of_bonding": 0, "is_polar": false, "nearest_neighbours_Å": {"H–N": 1.02, "C–H": 1.08, "C–O": 1.23, "C–N": 1.31, "C–Cl": 1.71}, "neighbours": {"C1 and C5": "3 H at 1.09 Å and 1 N at 1.45 Å", "C2": "1 N at 1.35 Å, 1 C at 1.36 Å (N–C–C 123°) and 1 Cl at 1.71 Å", "C3": "1 H at 1.10 Å, 1 O at 1.24 Å and 1 N at 1.33 Å (O–C–N 125°)", "C4": "1 H at 1.08 Å and 2 C at 1.36 and 1.44 Å (C–C–C 119°)", "C6": "1 O at 1.23 Å and 2 N at 1.36 and 1.38 Å", "C7": "1 O at 1.23 Å, 1 N at 1.39 Å and 1 C at 1.44 Å", "C8 and C9": "3 N at 1.32 to 1.37 Å", "C10": "2 N at 1.31 Å (129° apart) and 1 Cl at 1.75 Å", "H1, H2, H3, H4, H6, H7, H8 and H9": "1 C at 1.08 to 1.10 Å", "H5": "1 N at 1.05 Å, facing 1 O at 1.65 Å (N–H···O 176°)", "H10, H13 and H14": "1 N at 1.02 to 1.04 Å, facing 1 N at 1.81 to 1.93 Å (N–H···N 175 to 177°)", "H11 and H12": "1 N at 1.02 Å, facing 1 O at 1.86 to 1.89 Å (N–H···O 173 to 177°)", "O1, O2 and O3": "1 C at 1.23 to 1.24 Å", "N1": "3 C (1 at 1.33 and 2 at 1.45 Å)", "N2 and N3": "1 H at 1.04 to 1.05 Å and 2 C at 1.35 to 1.39 Å (C–N–C 121 to 126°)", "N4, N7 and N8": "2 C at 1.31 to 1.37 Å (113 to 116° apart)", "N5 and N6": "2 H at 1.02 Å (121° apart) and 1 C at 1.32 to 1.33 Å", "Cl1 and Cl2": "1 C at 1.71 to 1.75 Å"}, "lowest_mixture_of_other_formulas": [{"formula": "NH4Cl", "space_group": "P-43m", "share_of_atoms": 0.324, "formation_energy_eV_per_atom": -0.706, "structure_is_from": "the Materials Project"}, {"formula": "C", "share_of_atoms": 0.24}, {"formula": "NH4HCO3", "space_group": "Pccn", "share_of_atoms": 0.203, "formation_energy_eV_per_atom": -0.965, "structure_is_from": "the Materials Project"}, {"formula": "N2", "space_group": "P4_2/mnm", "share_of_atoms": 0.122, "formation_energy_eV_per_atom": -0.047, "structure_is_from": "the Materials Project"}, {"formula": "NH4CH2O2N", "space_group": "Ibam", "share_of_atoms": 0.112, "formation_energy_eV_per_atom": -0.731, "structure_is_from": "the Materials Project"}], "energy_above_that_mixture_meV_per_atom": 181}, "measured": ["Measured at 173 K: a = 8.457 Å, b = 9.349 Å, c = 10.827 Å, α = 72.14°, β = 77.88° and γ = 77.44° (Gerhardt and Egert, Acta Crystallographica B, 2015; COD 2106016). The relaxed volume is 5.5% smaller. In the measured cell, the relaxed fractional coordinates put every atom but H within 0.11 Å of its measured place, and every H within 0.22 Å. A measured place of H is often rough, above all where it was found with X-rays, which hardly see H and put it too near the atom that it is bonded to."], "notes_on_the_results": {"notes": ["DFT reaches this structure both by itself and after a learned potential has taken the relaxation's first steps. No distortion of lower symmetry was looked for, except any that an order of spins or orbitals brings, so the crystal may be unstable against one.", "Its volume ends 6% smaller than in the measured structure from which it began. The calculation leaves out thermal and zero-point expansion.", "The strongest bonds, judged by their lengths, form separate C₃H₄N₅Cl, C₃H₇ON and C₄H₃O₂N₂Cl groups, and the shortest contact between those is H–O at 1.65 Å. Between atoms other than H it is O–N at 2.70 Å.", "No moments survive from a start with parallel spins.", "The band gap is indirect, from the zone-boundary point k = (0.5, 0.5, 0) to the zone-boundary point k = (0.5, 0, 0.5). The least direct gap lies at a point near k = (0.43, 0.25, −0.18). Here k is in the reciprocal axes of the conventional cell."]}, "run_times": {"relaxation_and_ground_state": ["The learned potential PET-MAD, first guess at the structure, which DFT may not use (74 atoms): 56 s on 4 vCPUs (AMD EPYC).", "r²SCAN+rVV10 single point, 2 runs (74 atoms, 12 k-points, spin-polarised): 16 to 29 s each on 16 vCPUs.", "r²SCAN+rVV10 relaxation, 4 runs (74 atoms): from 28 s (18 k-points, 2 steps) to 88 s (12 k-points, 16 steps) on 16 vCPUs (Intel Xeon), summing to 3.8 min.", "r²SCAN+rVV10 single point with band energies, 3 runs (74 atoms, 18 k-points): from 27 s (bands at 15 k-points) to 46 s (bands at 70 k-points) on 16 vCPUs (Intel Xeon), summing to 1.9 min.", "Together these used 1.8 vCPU-hours."]}}